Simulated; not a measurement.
{"material": "amorphous As₄₅Te₅₅", "nominal_atomic_percent": {"As": 45.0, "Te": 55.0}, "how_its_cells_were_made": "A learned potential (a NEP) cooled 6 melts of about 100 atoms (starting temperature 1200 K) at 0.7 K/ps, under 0.3 GPa, and another, PET-MAD, annealed them. VASP, in r²SCAN+rVV10 without spin, then relaxed each glass's atoms and volume at 0 K. The melts were cooled under a load, which was chosen to bring six trial glasses near their measured densities. So fast a quench leaves more disorder than a real glass has, and the composition may really crystallise or unmix.", "cell": "Number 3 of 6. One cell's values scatter about the glass's.", "atoms_in_the_cell": {"As": 44, "Te": 54}, "structure": {"method": "A learned potential's quench, last relaxed in r²SCAN+rVV10 by our DFT code.", "cubic_cell_side_angstrom": 14.569, "positions_angstrom": {"As": [[11.46, 8.4, 12.58], [7.84, 2.56, 13.92], [5.85, 9.09, 0.47], [2.29, 2.55, 9.21], [4.22, 6.56, 5.52], [14.34, 1.48, 12.1], [13.75, 6.14, 1.47], [14.24, 2.08, 3.17], [10.27, 11.52, 10.5], [4.12, 10.32, 13.7], [13.56, 13.65, 11.98], [11.16, 13.48, 4.32], [2.66, 8.42, 13.06], [8.76, 3.59, 1.45], [7.61, 4.78, 11.75], [14.37, 9.96, 7.84], [11.59, 7.33, 1.07], [2.3, 11.87, 11.45], [9.74, 11.39, 4.31], [11.33, 9.8, 5.4], [11.3, 3.95, 10.72], [6.33, 5.74, 13.71], [12.26, 9.69, 1.44], [5.47, 0.54, 9.21], [5.69, 14.39, 5.04], [0.88, 7.44, 5.47], [9.87, 0.4, 10.37], [13.43, 7.86, 6.88], [2.34, 6.33, 7.13], [3.86, 7.77, 10.96], [4.46, 12.55, 1.87], [12.41, 10.45, 13.63], [5.38, 4.45, 6.15], [7.29, 0.25, 0.06], [13.17, 5.58, 3.87], [1.93, 8.73, 9.66], [4.39, 9.0, 2.47], [8.28, 5.93, 0.7], [2.93, 10.7, 1.27], [0.99, 9.75, 11.74], [14.53, 1.59, 0.05], [11.14, 5.84, 8.87], [3.16, 0.4, 8.31], [12.11, 3.38, 3.41]], "Te": [[4.46, 12.07, 4.44], [13.7, 6.43, 9.07], [2.04, 0.0, 0.3], [2.35, 1.52, 11.68], [6.12, 4.05, 3.59], [0.37, 12.51, 14.02], [3.13, 5.34, 11.55], [3.72, 1.34, 5.88], [7.29, 6.81, 10.12], [13.81, 7.17, 12.8], [7.69, 8.77, 12.09], [11.36, 3.62, 0.9], [13.25, 2.48, 8.9], [4.53, 3.97, 9.56], [7.74, 10.7, 10.15], [3.53, 10.81, 9.32], [6.98, 6.85, 2.82], [12.07, 0.06, 8.83], [5.31, 8.37, 7.14], [11.76, 9.42, 10.14], [4.88, 14.05, 11.59], [7.55, 13.66, 12.26], [9.12, 4.09, 5.21], [8.72, 1.31, 6.56], [1.4, 3.75, 0.32], [9.74, 10.21, 2.0], [9.79, 14.2, 0.68], [9.43, 8.84, 6.97], [9.04, 0.15, 3.38], [5.99, 12.88, 7.85], [12.36, 11.53, 7.14], [8.73, 13.19, 7.48], [0.45, 12.94, 9.95], [14.36, 11.63, 3.69], [1.43, 13.67, 4.85], [1.34, 4.0, 6.45], [10.89, 6.95, 3.6], [9.99, 5.43, 12.6], [10.87, 1.59, 12.43], [1.56, 9.98, 5.82], [1.52, 3.94, 3.46], [11.57, 4.26, 6.84], [5.3, 1.25, 2.81], [13.55, 4.42, 12.25], [0.67, 8.29, 1.9], [8.88, 2.57, 9.23], [6.78, 11.45, 1.19], [14.05, 0.97, 5.53], [10.03, 11.56, 13.16], [5.4, 3.4, 14.42], [12.64, 13.35, 2.17], [7.61, 5.66, 6.93], [3.06, 6.83, 1.82], [7.11, 9.82, 5.63]]}}, "density": {"method": "The volume that VASP's r²SCAN+rVV10 gave after the learned potential's quench.", "known_error": "It was about 4% under the measured density in 32 chalcogenide glasses and films.", "g_per_cm3": 5.47}, "thermal_conductivity": {"method": "Calculated by the harmonic theory of Allen and Feldman, in r²SCAN+rVV10 without spin, by our plane-wave PAW DFT code. That relaxed the cell's atoms again at its volume, to 0.003 eV/Å, and found its force constants by perturbation theory, at 300 eV and Γ. They were interpolated to 4×4×4 wavevectors. The long-ranged forces of the Born charges are left out in this cell, where the filled and empty levels at that k-point, which may be a defect's, lie within 0.5 eV, and the levels there are smeared by 0.05 eV. A mode's diffusivity sums its couplings to the others by the heat flux, and we gave that sum's delta function a Gaussian's standard deviation of 0.3 meV, which is four spacings of the lower half of the modes. The modes have Bose–Einstein statistics, and the structure is frozen at every temperature. Anharmonicity, the long free paths of sound waves, any electrons' heat and a film's interfaces are left out.", "known_error": "It usually reads low, and it failed its check on changes. For about 35 chalcogenide glasses and films at room temperature, it gave a median of about 0.75 of the measured value, and 0.6 to 1.15 for eight in ten. Most bulk selenides read about 0.7, as did Ge₂Sb₂Te₅, the best-measured film, while one laboratory's films and two Te-rich glasses mostly read high. It followed the changes among bulk Ge–Ga–Se glasses, but among like tellurides it did worse than assuming none. Other temperatures are unchecked, and many such glasses soften or crystallise below 600 K.", "at_300_k_w_per_m_k": 0.141, "along_x_y_and_z_at_300_k_w_per_m_k": [0.128, 0.156, 0.137], "by_temperature_w_per_m_k": {"100 K": 0.133, "150 K": 0.137, "200 K": 0.139, "250 K": 0.14, "300 K": 0.141, "400 K": 0.141, "500 K": 0.141, "600 K": 0.141}}, "run_times": ["r²SCAN+rVV10 relaxation, perturbation theory and Allen–Feldman sums in our DFT code (98 atoms): 1,068 s on 16 vCPUs (AMD EPYC)."]}